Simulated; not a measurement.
{"formula": "GaAlAs2", "space_group": "P-4m2", "property": "a dopant's or impurity's charge states, levels and formation energy", "of": {"defect": "interstitial W"}, "series": ["Guests between the atoms in GaAlAs2 (P-4m2)", "W between the atoms in different crystals"], "results": {"r²SCAN": {"method": {"name": "r²SCAN supercell at one k-point, searched from several starting structures in PBEsol, corrected for its size, and set against HSE06's band edges, with the energies of the states that are stable or nearly so from a larger supercell of 96 atoms at four k-points", "program": "VASP 6.6.1 for the supercells and the alignment of the band edges, and our DFT code for the host's permittivities, gap in HSE06 and competing phases, with our own scripts for the search, the relaxations and the size correction", "known_error": "As it's run here, against 10 measured levels of interstitials (all in Si or Ge), this method was 0.08 eV off on average, or 7% of the gap (18% at worst), where guessing mid-gap is 27% off. Any that it didn't find in the gap (2) count as at its edge. That passed our mark. As it's run here, against 33 measured levels of 4d and 5d metals on a site (21 in Si or Ge), this method was 0.18 eV off on average, or 14% of the gap (35% at worst), and mostly too high, where guessing mid-gap is 26% off. Any that it didn't find in the gap (5) count as at its edge. That passed our mark. The tests of the method as it's run here weren't blind: the calculation, and our rules for which values count, were refined after results on those cases had been seen, though nothing was fitted to them. Formation energies were checked only for 8 interstitial 3d metals in Si, and were 0.43 eV (16%) from measured ones on average, and mostly too low.", "formation_energies": "They are VASP's, all lowered by 0.01 eV, which is our DFT code's difference from it on single points at a charge of 0, each with its own elements. That is because VASP's PAW files here are lighter."}, "values": {"host_band_gap_in_HSE06_eV": 1.85, "stable_charges": [3, 2, 1, 0], "transition_levels": [{"charges": "+3/+2", "above_valence_band_eV": 0.01, "below_conduction_band_eV": 1.84}, {"charges": "+2/+1", "above_valence_band_eV": 0.43, "below_conduction_band_eV": 1.41}, {"charges": "+1/0", "above_valence_band_eV": 0.92, "below_conduction_band_eV": 0.93}], "formation_energy_with_fermi_level_at_valence_band_top_eV": {"+3": 3.26, "+2": 3.27, "+1": 3.7, "0": 4.62, "-1": 7.07}, "formation_energy_with_fermi_level_in_mid_gap_eV": 4.62, "growth_for_these_energies": {"favours_the_defect": "most", "chemical_potentials_from_elements_at_0_K_eV": {"W": 0.0}, "in_equilibrium_with": ["elemental W"]}, "unpaired_electrons": {"+3": 3, "+2": 2, "+1": 1, "0": 0}, "capture_of_a_carrier": {"check_of_the_relaxation_energy": {"method": "r²SCAN in VASP, on its own structures, corrected for each cell's size", "in_the_first_supercell_at_one_k_point_eV": 0.13, "in_96_atoms_with_four_k_points_eV": 0.14}, "charge_before": 1, "captures": "electron", "zero_phonon_line_eV": 0.93, "relaxation_energy_eV": 0.13, "mean_phonon_energy_meV": 32, "huang_rhys_factor": 3.9, "classical_barrier_to_nonradiative_capture_eV": 1.26, "emission_peak_if_radiative_eV": 0.8, "emission_width_at_300_K_eV": 0.2}}, "bader_charges": {"method": "Bader's partition of r²SCAN's density in our DFT code, on VASP's structures and spins, in units of e. They are usually much smaller than formal charges.", "by_the_cell's_charge": {"+3": {"guest": 0.66, "nearest_neighbours": [{"element": "Ga", "count": 2, "mean_charge": 0.72, "in_the_perfect_crystal": 0.79}, {"element": "Al", "count": 2, "mean_charge": 2.11, "in_the_perfect_crystal": 2.11}, {"element": "As", "count": 6, "mean_charge": -1.32, "in_the_perfect_crystal": -1.45}]}, "+2": {"guest": 0.42, "nearest_neighbours": [{"element": "Ga", "count": 2, "mean_charge": 0.7, "in_the_perfect_crystal": 0.79}, {"element": "Al", "count": 2, "mean_charge": 2.13, "in_the_perfect_crystal": 2.11}, {"element": "As", "count": 6, "mean_charge": -1.36, "in_the_perfect_crystal": -1.45}]}, "+1": {"guest": 0.25, "nearest_neighbours": [{"element": "Ga", "count": 2, "mean_charge": 0.68, "in_the_perfect_crystal": 0.79}, {"element": "Al", "count": 2, "mean_charge": 2.14, "in_the_perfect_crystal": 2.11}, {"element": "As", "count": 6, "mean_charge": -1.4, "in_the_perfect_crystal": -1.45}]}, "0": {"guest": 0.01, "nearest_neighbours": [{"element": "Ga", "count": 2, "mean_charge": 0.65, "in_the_perfect_crystal": 0.79}, {"element": "Al", "count": 2, "mean_charge": 2.15, "in_the_perfect_crystal": 2.11}, {"element": "As", "count": 6, "mean_charge": -1.43, "in_the_perfect_crystal": -1.45}]}}}, "second_code": {"method": "Our DFT code repeated the stable states in r²SCAN as single points on VASP's structures and spins, with its own PAW files and its own energies of the elements. It then searched each for a lower electronic state, with the spin free and the atoms held. The structures, the band edges, any change in a larger supercell and any hydrogen-like estimate are taken from the first calculation, so those aren't checked.", "levels_above_valence_band": {"(+3/+2)": {"VASP_eV": 0.01, "dft_eV": 0.03, "difference_as_percent_of_the_gap": 1.4}, "(+2/+1)": {"VASP_eV": 0.43, "dft_eV": 0.46, "difference_as_percent_of_the_gap": 1.4}, "(+1/0)": {"VASP_eV": 0.92, "dft_eV": 0.94, "difference_as_percent_of_the_gap": 1.0}}, "formation_energy_from_the_elements_in_mid_gap": {"VASP_eV": 4.62, "dft_eV": 4.62, "difference_as_percent": -0.1}, "search_by_charge": {"+3": "It found no state more than 0.05 eV lower.", "+2": "It found no state more than 0.05 eV lower.", "+1": "It found no state more than 0.05 eV lower.", "0": "It found no state more than 0.05 eV lower."}}, "g0w0": {"method": "Our DFT code ran G₀W₀ from r²SCAN, without spin–orbit coupling, on the host's own cell, with a k-mesh of 4×4×3, and on the defect's closed shells, with the supercell's 48 sites and one k-point. A closed shell's quasiparticle gives the level with the atoms held, and our own code corrects that for the cell's size, taking its charge as a point. VASP's energy of the relaxation that follows is added where an electron leaves, and subtracted where one arrives. A level that takes several electrons at once is the mean of its steps. These levels weren't converged in the cell's size or checked against measurements, and a d or f level can depend strongly on the functional from which G₀W₀ starts.", "host's_gap_eV": 2.04, "levels": {"(+1/0)": {"r²SCAN's_level_as_percent_of_HSE06's_gap": 50, "G₀W₀'s_level_above_its_valence_band_eV": 1.02, "as_percent_of_its_gap": 50, "steps": [{"from_charge": 0, "to_charge": 1, "G₀W₀'s_level_with_the_atoms_held_eV": 0.89, "r²SCAN's_relaxation_energy_eV": 0.14, "change_in_a_larger_supercell_eV": -0.01}]}}}}, "HSE06": {"method": {"name": "HSE06 supercell at one k-point, with the atoms relaxed from where r²SCAN left them after a search in PBEsol, and corrected for its size, with r²SCAN's changes of energy in a larger supercell of 96 atoms at four k-points", "program": "Our DFT code, after the semilocal runs in VASP 6.6.1, with our own scripts for the search, the relaxations and the size correction", "known_error": "As it's run here, against 9 measured levels of interstitials (all in Si or Ge), this method was 0.13 eV off on average, or 12% of the gap (28% at worst), where guessing mid-gap is 26% off. Any that it didn't find in the gap (2) count as at its edge. That missed our pass mark, since it lacked over a fifth of the levels. It gave no value for 1 more. As it's run here, against 33 measured levels of 4d and 5d metals on a site (21 in Si or Ge), this method was 0.12 eV off on average, or 10% of the gap (32% at worst), and mostly too high, where guessing mid-gap is 26% off. Any that it didn't find in the gap (6) count as at its edge. That passed our mark. The tests of the method as it's run here weren't blind: the calculation, and our rules for which values count, were refined after results on those cases had been seen, though nothing was fitted to them."}, "values": {"host_band_gap_eV": 1.85, "stable_charges": [3, 2, 1, 0], "transition_levels": [{"charges": "+3/+2", "above_valence_band_eV": 0.02, "below_conduction_band_eV": 1.82}, {"charges": "+2/+1", "above_valence_band_eV": 0.48, "below_conduction_band_eV": 1.37}, {"charges": "+1/0", "above_valence_band_eV": 0.97, "below_conduction_band_eV": 0.88}], "capture_of_a_carrier": {"check_of_the_relaxation_energy": {"method": "r²SCAN in VASP, on its own structures, corrected for each cell's size", "in_the_first_supercell_at_one_k_point_eV": 0.14, "in_96_atoms_with_four_k_points_eV": 0.17}, "charge_before": 0, "captures": "hole", "zero_phonon_line_eV": 0.97, "relaxation_energy_eV": 0.14, "mean_phonon_energy_meV": 33, "huang_rhys_factor": 4.3, "classical_barrier_to_nonradiative_capture_eV": 1.19, "emission_peak_if_radiative_eV": 0.83, "emission_width_at_300_K_eV": 0.22}}}, "DD-RSH-CAM": {"method": {"name": "DD-RSH-CAM supercell at one k-point, with the atoms relaxed from where r²SCAN left them after a search in PBEsol, and corrected for its size, with r²SCAN's changes of energy in a larger supercell of 96 atoms at four k-points", "program": "Our DFT code, after the semilocal runs in VASP 6.6.1, with our own scripts for the search, the relaxations and the size correction", "known_error": "As it's run here, against 9 measured levels of interstitials (all in Si or Ge), this method was 0.23 eV off on average, or 20% of the gap (54% at worst), and mostly too high, where guessing mid-gap is 26% off. Any that it didn't find in the gap (2) count as at its edge. That missed our pass mark, since it lacked over a fifth of the levels. It gave no value for 1 more. As it's run here, against 31 measured levels of 4d and 5d metals on a site (21 in Si or Ge), this method was 0.17 eV off on average, or 13% of the gap (32% at worst), and mostly too high, where guessing mid-gap is 25% off. Any that it didn't find in the gap (6) count as at its edge. That passed our mark. It gave no value for 2 more. The tests of the method as it's run here weren't blind: the calculation, and our rules for which values count, were refined after results on those cases had been seen, though nothing was fitted to them."}, "values": {"host_band_gap_eV": 2.01, "stable_charges": [3, 2, 1, 0], "transition_levels": [{"charges": "+3/+2", "above_valence_band_eV": 0.1, "below_conduction_band_eV": 1.91}, {"charges": "+2/+1", "above_valence_band_eV": 0.54, "below_conduction_band_eV": 1.47}, {"charges": "+1/0", "above_valence_band_eV": 1.01, "below_conduction_band_eV": 1.0}], "capture_of_a_carrier": {"check_of_the_relaxation_energy": {"method": "r²SCAN in VASP, on its own structures, corrected for each cell's size", "in_the_first_supercell_at_one_k_point_eV": 0.14, "in_96_atoms_with_four_k_points_eV": 0.17}, "charge_before": 0, "captures": "hole", "zero_phonon_line_eV": 1.01, "relaxation_energy_eV": 0.14, "mean_phonon_energy_meV": 33, "huang_rhys_factor": 4.3, "classical_barrier_to_nonradiative_capture_eV": 1.33, "emission_peak_if_radiative_eV": 0.87, "emission_width_at_300_K_eV": 0.21}}}}, "agreement": "The functionals r²SCAN, HSE06 and DD-RSH-CAM agree that this defect can turn positive (a donor level), and that it is stable at a charge of +3, +2, +1 and 0. A level counts here however deep it is, and needn't dope the crystal. Of the levels that can be compared, (+3/+2) differs most: r²SCAN, HSE06 and DD-RSH-CAM put it 1%, 1% and 5% of the way up their gaps, and differ by 4% of the gap. These results aren't independent: the hybrids start from r²SCAN's structures and spins, or from each other's, and try no other charge, and r²SCAN takes HSE06's band edges.", "formation_energy_from_the_elements_in_mid_gap": {"about": "The guest comes from its element at 0 K, and any atom that it replaces returns to its own, so no compound limits their chemical potentials. The Fermi level is in the middle of HSE06's gap, and each method has its own lowest charge there. The elements have r²SCAN's structures and magnetic orders in each method, but for weak moments and moves worth under 0.05 eV, and any change that r²SCAN found in a larger supercell is added in each. Unless it's noted otherwise, the r²SCAN and rev-vdW-DF2 values are VASP's, shifted by our DFT code's difference from it on single points in r²SCAN. The HSE06 value comes from the same code and supercells as its levels, with no dispersion forces. The rev-vdW-DF2 value comes from single points in VASP on r²SCAN's structures and spins, at each charge within 0.5 eV of the lowest in r²SCAN. HSE06's and rev-vdW-DF2's formation energies haven't been checked against measurements. The charge in mid-gap is 0 in r²SCAN, +1 in HSE06, 0 in rev-vdW-DF2. HSE06's value rests on elemental W, and a hybrid is poorly suited to a metal with partly filled d bands.", "r²SCAN": {"program": "VASP, shifted towards our DFT code", "charge": 0, "energy_eV": 4.62}, "HSE06": {"program": "our DFT code", "charge": 1, "energy_eV": 4.55, "by_charge_with_fermi_level_at_valence_band_top_eV": {"+3": 3.12, "+2": 3.14, "+1": 3.62, "0": 4.59}}, "rev-vdW-DF2": {"program": "VASP, shifted towards our DFT code", "charge": 0, "energy_eV": 4.52}, "agreement": {"on_the_sign": "they agree", "spread_eV": 0.1, "spread_as_percent_of_the_mean_size": 2}}, "explaining_quantities": {"about": "These are for the first supercell, and the charges that came out stable, except those whose energy is only an estimate. Each functional relaxes from the last one's structure, and stops once it's predicted to gain under 8 meV more (16 in r²SCAN, after its first step), so distances may be a few hundredths of an Å off its own minimum, or still the last one's. One k-point can split bonds that should be equal, by as much as 6% for a soft centre in a narrow gap, and so a splitting of that size doesn't show a real distortion. A guest's move off its site may be false too. Orbitals are Kohn–Sham ones at the supercell's one k-point, which misses the band edges, and count from that functional's own valence-band top with no correction for the cell's charge, so they aren't transition levels. The nearest atoms needn't all be bonded.", "host_band_edges_on_r²SCAN's_structure_with_the_mean_potentials_aligned": {"r²SCAN": {"valence_band_top_eV": 0.0, "conduction_band_bottom_eV": 1.45}, "HSE06": {"valence_band_top_eV": -0.2, "conduction_band_bottom_eV": 1.65}}, "host_static_permittivity_in_r²SCAN_principal_values": [11.8, 11.8, 11.8], "r²SCAN": {"moments_and_shares": "within VASP's atomic spheres", "by_charge": {"+3": {"nearest_atoms_Å": {"Ga": [2.67, 2.67], "Al": [2.69, 2.69], "As": [2.78, 2.79, 2.8, 2.8, 2.81, 2.82]}, "largest_move_of_a_host_atom_Å": 0.23, "the_cell's_moment_μB": 3, "moment_on_the_guest_μB": 2.05, "highest_filled_orbital": {"eV": -0.3, "percent_on_the_guest": 4}, "lowest_empty_orbital": {"eV": 0.55, "percent_on_the_guest": 67}}, "+2": {"nearest_atoms_Å": {"Ga": [2.59, 2.66], "Al": [2.65, 2.66], "As": [2.74, 2.79, 2.82, 2.83, 2.85, 2.85]}, "largest_move_of_a_host_atom_Å": 0.21, "the_cell's_moment_μB": 2, "moment_on_the_guest_μB": 1.35, "highest_filled_orbital": {"eV": 0.24, "percent_on_the_guest": 64}, "lowest_empty_orbital": {"eV": 0.79, "percent_on_the_guest": 66}}, "+1": {"nearest_atoms_Å": {"Ga": [2.55, 2.56], "Al": [2.64, 2.65], "As": [2.79, 2.81, 2.82, 2.83, 2.87, 2.87]}, "largest_move_of_a_host_atom_Å": 0.17, "the_cell's_moment_μB": 1, "moment_on_the_guest_μB": 0.68, "highest_filled_orbital": {"eV": 0.51, "percent_on_the_guest": 63}, "lowest_empty_orbital": {"eV": 1.01, "percent_on_the_guest": 66}}, "0": {"nearest_atoms_Å": {"Ga": [2.52, 2.52], "Al": [2.61, 2.61], "As": [2.84, 2.84, 2.85, 2.85, 2.85, 2.86]}, "largest_move_of_a_host_atom_Å": 0.12, "the_cell's_moment_μB": 0, "highest_filled_orbital": {"eV": 0.74, "percent_on_the_guest": 62}, "lowest_empty_orbital": {"eV": 2.03, "percent_on_the_guest": 24}}}}, "HSE06": {"moments_and_shares": "Hirshfeld's and Voronoi's, in our DFT code", "by_charge": {"+3": {"nearest_atoms_Å": {"Ga": [2.69, 2.7], "Al": [2.71, 2.71], "As": [2.76, 2.78, 2.78, 2.78, 2.79, 2.8]}, "largest_move_of_a_host_atom_Å": 0.26, "the_cell's_moment_μB": 3, "moment_on_the_guest_μB": 1.99, "highest_filled_orbital": {"eV": -0.33, "percent_on_the_guest": 2}, "lowest_empty_orbital": {"eV": 1.05, "percent_on_the_guest": 42}}, "+2": {"nearest_atoms_Å": {"Ga": [2.62, 2.68], "Al": [2.67, 2.67], "As": [2.72, 2.77, 2.81, 2.82, 2.83, 2.83]}, "largest_move_of_a_host_atom_Å": 0.23, "the_cell's_moment_μB": 2, "moment_on_the_guest_μB": 1.3, "highest_filled_orbital": {"eV": 0.19, "percent_on_the_guest": 42}, "lowest_empty_orbital": {"eV": 1.3, "percent_on_the_guest": 41}}, "+1": {"nearest_atoms_Å": {"Ga": [2.57, 2.58], "Al": [2.65, 2.66], "As": [2.78, 2.8, 2.8, 2.81, 2.85, 2.86]}, "largest_move_of_a_host_atom_Å": 0.18, "the_cell's_moment_μB": 1, "moment_on_the_guest_μB": 0.65, "highest_filled_orbital": {"eV": 0.47, "percent_on_the_guest": 42}, "lowest_empty_orbital": {"eV": 1.54, "percent_on_the_guest": 39}}, "0": {"nearest_atoms_Å": {"Ga": [2.53, 2.54], "Al": [2.61, 2.61], "As": [2.83, 2.83, 2.84, 2.84, 2.84, 2.85]}, "largest_move_of_a_host_atom_Å": 0.13, "the_cell's_moment_μB": 0, "highest_filled_orbital": {"eV": 0.73, "percent_on_the_guest": 38}, "lowest_empty_orbital": {"eV": 2.42, "percent_on_the_guest": 8}}}}, "DD-RSH-CAM": {"moments_and_shares": "Hirshfeld's and Voronoi's, in our DFT code", "by_charge": {"+3": {"nearest_atoms_Å": {"Ga": [2.71, 2.71], "Al": [2.71, 2.71], "As": [2.76, 2.77, 2.77, 2.77, 2.78, 2.8]}, "largest_move_of_a_host_atom_Å": 0.27, "the_cell's_moment_μB": 3, "moment_on_the_guest_μB": 2.04, "highest_filled_orbital": {"eV": -0.33, "percent_on_the_guest": 1}, "lowest_empty_orbital": {"eV": 1.19, "percent_on_the_guest": 41}}, "+2": {"nearest_atoms_Å": {"Ga": [2.63, 2.69], "Al": [2.67, 2.67], "As": [2.72, 2.77, 2.8, 2.81, 2.83, 2.84]}, "largest_move_of_a_host_atom_Å": 0.24, "the_cell's_moment_μB": 2, "moment_on_the_guest_μB": 1.35, "highest_filled_orbital": {"eV": 0.2, "percent_on_the_guest": 42}, "lowest_empty_orbital": {"eV": 1.43, "percent_on_the_guest": 40}}, "+1": {"nearest_atoms_Å": {"Ga": [2.58, 2.59], "Al": [2.65, 2.66], "As": [2.77, 2.79, 2.79, 2.8, 2.85, 2.85]}, "largest_move_of_a_host_atom_Å": 0.18, "the_cell's_moment_μB": 1, "moment_on_the_guest_μB": 0.67, "highest_filled_orbital": {"eV": 0.46, "percent_on_the_guest": 42}, "lowest_empty_orbital": {"eV": 1.64, "percent_on_the_guest": 38}}, "0": {"nearest_atoms_Å": {"Ga": [2.55, 2.55], "Al": [2.61, 2.61], "As": [2.82, 2.82, 2.83, 2.83, 2.83, 2.84]}, "largest_move_of_a_host_atom_Å": 0.13, "the_cell's_moment_μB": 0, "highest_filled_orbital": {"eV": 0.7, "percent_on_the_guest": 38}, "lowest_empty_orbital": {"eV": 2.5, "percent_on_the_guest": 7}}}}}, "structure": {"host": {"relaxed_in": "r²SCAN", "relaxed_by": "our DFT code", "cell": {"a": 4.014, "c": 5.669}, "sites": [["Ga", "1a", 0, 0, 0], ["Al", "1c", 0.5, 0.5, 0.5], ["As", "2g", 0, 0.5, 0.2507]], "starting_structure": "an ordered model of a disordered alloy, made by putting other elements into a structure from the Materials Project or the Crystallography Open Database and relaxing it with the learned potential PET-OMat"}, "defect_in_r²SCAN": {"supercell_vectors_Å": [[-4.014, -8.028, -5.669], [4.014, -8.028, 5.669], [-8.028, 4.014, 5.669]], "the_16_nearest_atoms_from_the_guest_by_charge_Å": {"+3": [["Ga", 2.18, -0.03, -1.55], ["Ga", -2.19, 0.0, -1.53], ["Al", 0.03, 2.17, 1.58], ["Al", 0.0, -2.17, 1.59], ["As", -1.95, 1.98, 0.05], ["As", 1.98, 1.97, 0.01], ["As", -1.99, -1.97, 0.06], ["As", 1.95, -2.01, 0.03], ["As", 0.0, 0.01, 2.81], ["As", -0.03, -0.01, -2.82], ["Ga", -1.96, -4.02, -1.37], ["Ga", -1.96, 4.02, -1.4], ["Al", -4.02, 1.95, 1.44], ["Al", 0.0, -2.06, -4.22], ["Al", 4.02, 1.96, 1.47], ["Al", 0.0, 2.04, -4.24]], "+2": [["Ga", -2.11, -0.09, -1.5], ["Al", 0.09, 2.13, 1.59], ["Ga", 2.16, 0.0, -1.55], ["Al", -0.03, -2.13, 1.58], ["As", -1.9, 1.97, 0.06], ["As", 1.96, -1.99, 0.04], ["As", 2.01, 1.98, 0.01], ["As", 0.03, 0.01, 2.83], ["As", 0.01, -0.01, -2.85], ["As", -2.0, -2.04, 0.1], ["Al", -3.97, 1.93, 1.44], ["Ga", -1.93, 3.99, -1.4], ["Ga", -1.96, -4.02, -1.37], ["Al", 0.02, -2.06, -4.22], ["Al", 0.04, 2.03, -4.24], ["Ga", 1.97, -4.04, -1.39]], "+1": [["Ga", -2.12, -0.07, -1.41], ["Ga", 2.12, 0.02, -1.44], ["Al", 0.07, 2.14, 1.55], ["Al", -0.02, -2.14, 1.57], ["As", -1.94, 2.0, 0.1], ["As", -0.02, -0.01, -2.81], ["As", 1.96, -2.02, 0.08], ["As", 0.02, 0.01, 2.83], ["As", -2.01, -2.04, 0.14], ["As", 2.01, 2.05, 0.06], ["Al", -0.01, -2.04, -4.17], ["Ga", -1.94, 4.01, -1.33], ["Al", 0.02, 2.02, -4.19], ["Ga", -1.97, -4.02, -1.33], ["Al", -4.0, 1.95, 1.48], ["Ga", 1.97, -4.04, -1.34]], "0": [["Ga", -2.09, 0.0, -1.41], ["Ga", 2.07, -0.01, -1.44], ["Al", 0.0, -2.09, 1.56], ["Al", 0.02, 2.1, 1.55], ["As", -1.97, 2.04, 0.12], ["As", 1.96, -2.05, 0.1], ["As", -2.0, -2.02, 0.13], ["As", 1.98, 2.04, 0.08], ["As", -0.03, -0.01, -2.85], ["As", 0.02, 0.02, 2.86], ["Ga", -1.97, -4.0, -1.32], ["Al", 0.0, -2.04, -4.18], ["Al", 0.0, 2.02, -4.19], ["Ga", -1.98, 4.01, -1.34], ["Ga", 1.98, 4.02, -1.37], ["Ga", 1.97, -4.02, -1.35]]}}}, "notes": {"on all the methods": ["Charges from +4 to −2 were calculated, in a supercell of 48 atoms whose images lie 10.6 Å apart. There, at one mean-value k-point, away from Γ, VASP relaxed 93 defect structures with PBEsol, and then, with r²SCAN, the best at each charge that the defect held. A relaxation stops, often at its first step in the second functional, once it is predicted to gain under 4 meV more in the first or 8 meV in the second (16 after its first step), and that gain is counted. One that runs out of steps may have up to 50 meV left. The size correction (after Kumagai and Oba) uses a static permittivity of 11.8. Of the structures in PBEsol, 40 began from random places, at charges of +3, +2, +1 and 0. Where PBEsol left other forms near the best there, the lowest few were relaxed in r²SCAN too. Last, four in PBEsol began from the best structure of a nearby charge. That stage found no clearly lower state that is counted.", "Only its likeliest places and some random ones were calculated, so a lower one may have been missed.", "A guest that takes a host atom's site, and leaves that atom between the others, can count as this defect too, but the search often misses such forms. The values aren't compared with those of the two as separate defects, which may cost less.", "Only the nearest neighbours are listed, so longer bonds may be left out.", "Every value leaves out spin–orbit coupling, which in r²SCAN narrows the host's gap by 0.10 eV (7%). It is strong in the 5d shell of W, so any level or spin that involves that shell is less sure.", "The host was relaxed with its symmetry kept. On a coarser k-mesh that both codes took, VASP's gap with the supercell's PAW files differs from our DFT code's in HSE06 by −0.003 eV (−0.2%), and in DD-RSH-CAM by −0.003 eV (−0.2%).", "DD-RSH-CAM's share of exact exchange comes from the electronic permittivity in r²SCAN, and wasn't made self-consistent. Fitted to the screening in the random-phase approximation on r²SCAN's bands, its inverse range is 1.20 Å⁻¹.", "The search can still miss a lower structure. In 91 settled defects of a random sample, twelve further random starting structures at each charge that they held lowered the least energy at some Fermi level by over 0.1 eV in 11, in r²SCAN's first supercell. The median of those falls was 0.4 eV (17% of the gap), and the largest 1.9 eV. Counting unstable charges too, 27 of 424 states fell by over 0.1 eV. This record's values include no such further random structures.", "To scale any error here, 0.1 eV is 5.4% of this crystal's gap in HSE06. The tests and other runs of ours that the methods' notes cite mostly used earlier builds of the programs."], "on r²SCAN": ["Aligned by the mean electrostatic potential, HSE06's valence-band top lies 0.20 eV below r²SCAN's, and its conduction-band bottom 0.19 eV above r²SCAN's, whose gap is 1.45 eV with the supercell's settings. Unless it is said below, a deep level stays put while those edges move, so its depth changes by that edge's shift.", "With r²SCAN, VASP also relaxed the states that are stable or nearly so in a larger supercell, of 96 atoms whose images lie 13.9 Å apart, and corrected them likewise. That changed their energies by +0.05 eV at +3, +0.11 eV at +2, +0.11 eV at +1 and +0.10 eV at 0. In that cell they and the perfect crystal were last relaxed with four k-points in place of one, which by itself changed their energies by up to 0.05 eV. The results include those changes, while the structures and the relaxation that follows a capture are the first cell's. Any other charge takes the change of the nearest one that was repeated. Counting from the valence-band top, the first cell alone gave (+2/+1) at 0.44 eV; (+1/0) at 0.93 eV. A still larger cell might move the formation energy by up to as much again, either way.", "At a charge of +3, with three unpaired electrons and 84% of the atoms' spin on one W, it has 2 Ga at 2.67 Å, 2 Al at 2.69 Å and 6 As at 2.78 to 2.82 Å. At a charge of +2, with two unpaired electrons and 83% of the atoms' spin on one W, it has 2 Ga at 2.59 to 2.66 Å, 2 Al at 2.66 Å and 6 As at 2.74 to 2.85 Å. At a charge of +1, with one unpaired electron and 83% of the atoms' spin on one W, it has 2 Ga at 2.56 Å, 2 Al at 2.65 Å and 6 As at 2.79 to 2.87 Å. At a charge of 0, it has 2 Ga at 2.52 Å, 2 Al at 2.61 Å and 6 As at 2.85 Å.", "At a charge of +1 the defect can capture an electron from the conduction-band bottom, which frees 0.93 eV. The atoms then move, by 1.5 amu^½ Å in mass-weighted distance, and give 0.13 eV to phonons, so the emission peaks at 0.80 eV. Of that relaxation, 0.03 eV is the correction for the cell's size, mostly for the ions' polarisation beyond it. The motion and its forces are only those within the cell. By the forces that set off that motion, the phonons' mean energy is 32 meV, and so the Huang–Rhys factor is 3.9. That makes the band 0.15 eV wide at half its height in the cold, and 0.20 eV at 300 K. The two states' parabolas cross 1.3 eV up, which is the classical barrier to capture without light. Any error in HSE06's gap passes into these energies. Stiff modes rule the phonons' mean energy, so the Huang–Rhys factor is a lower bound. This isn't the light of a transition within W's own d or f shells, which wasn't calculated. In our tests of an earlier version of this method in GaN, emission peaks were 0.15 to 0.9 eV too low, or 4 to 26% of its gap.", "Where W has a partly filled d or f shell, its levels are less sure, since r²SCAN misplaces such a shell. That near the valence-band top, and at so high a charge, (+3/+2) may not lie in the gap at all, given the error of the correction for the cell's size.", "With the Fermi level at the valence-band top, the formation energy is 4.47 eV at a charge of +4 and 9.86 eV at −2. By these runs those charges are never stable, and in a larger cell the defect may not keep them.", "At a charge of −1, where it isn't stable, the last carriers may be the band's own, which only so small a cell holds near the defect. The size correction reaches 1.8 eV in the first supercell, so the energy at a charge of +3 is less sure. The level (+3/+2) lies inside r²SCAN's own valence band, and would leave the gap if it moved with that edge to HSE06's.", "The chemical potentials rest on energies at 0 K in r²SCAN, by our DFT code, of the elements, the host and any competing phases, each relaxed within its symmetry and searched for lower magnetic states in small cells. Those phases were picked from lists of known and predicted crystals by earlier calculations and learned potentials' estimates, so one may have been missed. Unmeasured cells that seem to be only the host with a little of the guest weren't counted."], "on HSE06": ["Our DFT code then relaxed the perfect cell and seven of the defect's structures in HSE06, on the same lattice. The perfect cell's atoms hardly moved. The valence-band top and the gap of 1.85 eV are HSE06's by our DFT code for the crystal's own cell, whose atoms were relaxed likewise, but on a k-mesh and with its symmetry kept. That hardly changed the gap.", "At each structure's end our DFT code searched for a lower electronic state, with the net spin free. The atoms were held in that search, so it can miss a state that is lower only once they have moved. For the states that count it found none more than 0.03 eV lower.", "With r²SCAN, VASP also relaxed the states that are stable or nearly so in a larger supercell, of 96 atoms whose images lie 13.9 Å apart, and corrected them likewise. That changed their energies by +0.05 eV at +3, +0.11 eV at +2, +0.11 eV at +1 and +0.10 eV at 0. In that cell they and the perfect crystal were last relaxed with four k-points in place of one, which by itself changed their energies by up to 0.05 eV. HSE06 wasn't run in that cell, and its energies at those charges are given the same changes. Any other charge takes the change of the nearest one that was repeated.", "As the Fermi level rises through the gap, the defect's charge goes from +3 to +2, then +1, then 0. (+3/+2) lies 0.02 eV above the valence-band top and 1.82 eV below the conduction-band bottom. (+2/+1) lies 0.48 eV above the valence-band top and 1.37 eV below the conduction-band bottom. (+1/0) lies 0.97 eV above the valence-band top and 0.88 eV below the conduction-band bottom. No negative state was found to be stable in the gap.", "Counting from the valence-band top, the study from r²SCAN's energies, in the same gap, has (+3/+2) at 0.01 eV; (+2/+1) at 0.43 eV; (+1/0) at 0.92 eV.", "At a charge of +3, with three unpaired electrons and 66% of the atoms' spin on one W, it has 2 Ga at 2.69 Å, 2 Al at 2.71 Å and 6 As at 2.76 to 2.80 Å. At a charge of +2, with two unpaired electrons and 65% of the atoms' spin on one W, it has 2 Ga at 2.62 to 2.68 Å, 2 Al at 2.67 Å and 6 As at 2.72 to 2.83 Å. At a charge of +1, with one unpaired electron and 64% of the atoms' spin on one W, it has 2 Ga at 2.58 Å, 2 Al at 2.66 Å and 6 As at 2.78 to 2.86 Å. At a charge of 0, it has 2 Ga at 2.54 Å, 2 Al at 2.61 Å and 6 As at 2.84 Å.", "The defect's own relaxation in HSE06 gained 0.01 eV at +4, 0.01 eV at +3, 0.01 eV at +2, 0.01 eV at +1, 0.00 eV at 0, 0.01 eV at −1 and 0.01 eV at −2.", "At a charge of 0 the defect can capture a hole from the valence-band top, which frees 0.97 eV. The atoms then move, by 1.6 amu^½ Å in mass-weighted distance, and give 0.14 eV to phonons, so the emission peaks at 0.83 eV. Of that relaxation, 0.04 eV is the correction for the cell's size, mostly for the ions' polarisation beyond it. The motion and its forces are only those within the cell. By the forces that set off that motion, the phonons' mean energy is 33 meV, and so the Huang–Rhys factor is 4.3. That makes the band 0.16 eV wide at half its height in the cold, and 0.22 eV at 300 K. The two states' parabolas cross 1.2 eV up, which is the classical barrier to capture without light. Any error in HSE06's gap passes into these energies. Stiff modes rule the phonons' mean energy, so the Huang–Rhys factor is a lower bound. This isn't the light of a transition within W's own d or f shells, which wasn't calculated. This hybrid's light, as it's calculated here, wasn't checked against measurement.", "Where W has a partly filled d or f shell, its levels are less sure, since its starting structures and spins come from semilocal functionals, and a hybrid too can misplace such a shell. That near the valence-band top, and at so high a charge, (+3/+2) may not lie in the gap at all, given the error of the correction for the cell's size."], "on DD-RSH-CAM": ["Our DFT code then relaxed the perfect cell and seven of the defect's structures in DD-RSH-CAM, on the same lattice. The perfect cell's atoms moved by up to 0.01 Å, which gained 0.01 eV, and the defect's structures were given the same moves beforehand. The valence-band top and the gap of 2.01 eV are DD-RSH-CAM's by our DFT code for the crystal's own cell, whose atoms were relaxed likewise, but on a k-mesh and with its symmetry kept. That narrowed the gap by 0.01 eV. DD-RSH-CAM's share of exact exchange falls from 100% at short range to 10% at long range, which is the inverse of the crystal's electronic permittivity, and is half way between at 0.4 Å.", "At each structure's end our DFT code searched for a lower electronic state, with the net spin free. The atoms were held in that search, so it can miss a state that is lower only once they have moved. For the states that count it found none more than 0.03 eV lower.", "With r²SCAN, VASP also relaxed the states that are stable or nearly so in a larger supercell, of 96 atoms whose images lie 13.9 Å apart, and corrected them likewise. That changed their energies by +0.05 eV at +3, +0.11 eV at +2, +0.11 eV at +1 and +0.10 eV at 0. In that cell they and the perfect crystal were last relaxed with four k-points in place of one, which by itself changed their energies by up to 0.05 eV. DD-RSH-CAM wasn't run in that cell, and its energies at those charges are given the same changes. Any other charge takes the change of the nearest one that was repeated.", "As the Fermi level rises through the gap, the defect's charge goes from +3 to +2, then +1, then 0. (+3/+2) lies 0.10 eV above the valence-band top and 1.91 eV below the conduction-band bottom. (+2/+1) lies 0.54 eV above the valence-band top and 1.47 eV below the conduction-band bottom. (+1/0) lies 1.01 eV above the valence-band top and 1.00 eV below the conduction-band bottom. No negative state was found to be stable in the gap (though the crossing (0/−1) lies only 0.36 eV inside the conduction band).", "Counting from the valence-band top, the study from r²SCAN's energies, in HSE06's gap of 1.8 eV, has (+3/+2) at 0.01 eV; (+2/+1) at 0.43 eV; (+1/0) at 0.92 eV. That puts (+3/+2) 1.84 eV, (+2/+1) 1.41 eV and (+1/0) 0.93 eV below HSE06's conduction-band bottom.", "At a charge of +3, with three unpaired electrons and 68% of the atoms' spin on one W, it has 2 Ga at 2.71 Å, 2 Al at 2.71 Å and 6 As at 2.76 to 2.80 Å. At a charge of +2, with two unpaired electrons and 67% of the atoms' spin on one W, it has 2 Ga at 2.63 to 2.69 Å, 2 Al at 2.67 Å and 6 As at 2.72 to 2.84 Å. At a charge of +1, with one unpaired electron and 66% of the atoms' spin on one W, it has 2 Ga at 2.59 Å, 2 Al at 2.65 Å and 6 As at 2.77 to 2.85 Å. At a charge of 0, it has 2 Ga at 2.55 Å, 2 Al at 2.61 Å and 6 As at 2.83 Å.", "The defect's own relaxation in DD-RSH-CAM gained 0.01 eV at +4, 0.02 eV at +3, 0.02 eV at +2, 0.02 eV at +1, 0.02 eV at 0, 0.02 eV at −1 and 0.02 eV at −2.", "At a charge of 0 the defect can capture a hole from the valence-band top, which frees 1.01 eV. The atoms then move, by 1.5 amu^½ Å in mass-weighted distance, and give 0.14 eV to phonons, so the emission peaks at 0.87 eV. Of that relaxation, 0.04 eV is the correction for the cell's size, mostly for the ions' polarisation beyond it. The motion and its forces are only those within the cell. By the forces that set off that motion, the phonons' mean energy is 33 meV, and so the Huang–Rhys factor is 4.3. That makes the band 0.16 eV wide at half its height in the cold, and 0.21 eV at 300 K. The two states' parabolas cross 1.3 eV up, which is the classical barrier to capture without light. Any error in DD-RSH-CAM's gap passes into these energies. Stiff modes rule the phonons' mean energy, so the Huang–Rhys factor is a lower bound. This isn't the light of a transition within W's own d or f shells, which wasn't calculated. This hybrid's light, as it's calculated here, wasn't checked against measurement.", "Where W has a partly filled d or f shell, its levels are less sure, since its starting structures and spins come from semilocal functionals, and a hybrid too can misplace such a shell. That near the valence-band top, and at so high a charge, (+3/+2) may not lie in the gap at all, given the error of the correction for the cell's size."]}, "run_times": ["HSE06 single point, with a search for lower states, in our DFT code, 2 runs (48 to 49 atoms): 12 to 21 s each on one H200.", "HSE06 relaxation, with a search for lower states, in our DFT code, 7 runs (48 to 49 atoms): 14 to 30 s each on one H200.", "HSE06 band edges of the host in our DFT code, 2 runs (4 atoms): 5 to 9 s each on 16 vCPUs (AMD EPYC).", "HSE06 relaxation of the host's own cell in our DFT code (4 atoms): 9 s on 8 vCPUs (AMD EPYC).", "HSE06 relaxation, with a search for lower states, in our DFT code (49 atoms): 21 s on one H100.", "DD-RSH-CAM single point, with a search for lower states, in our DFT code (48 atoms): 21 s on one H200.", "DD-RSH-CAM relaxation, with a search for lower states, in our DFT code (48 atoms): 13 s on one H100.", "DD-RSH-CAM band edges of the host in our DFT code, 2 runs (4 atoms): 5 to 10 s each on 16 vCPUs (AMD EPYC).", "DD-RSH-CAM relaxation of the host's own cell in our DFT code (4 atoms): 11 s on 8 vCPUs (AMD EPYC).", "DD-RSH-CAM relaxation, with a search for lower states, in our DFT code, 7 runs (49 atoms): 29 to 54 s each on one H200.", "DD-RSH-CAM single point, with a search for lower states, in our DFT code (49 atoms): 502 s on 8 vCPUs (AMD EPYC).", "HSE06 single point of a reference in our DFT code (1 atoms): 14 s on 8 vCPUs (AMD EPYC).", "r²SCAN single point, with a search for lower states, in our DFT code, 5 runs (48 to 49 atoms): 27 to 69 s each on 8 vCPUs (AMD EPYC).", "r²SCAN single point of a reference in our DFT code (1 atoms): 4 s on 8 vCPUs (AMD EPYC).", "G₀W₀ of the host in our DFT code (4 atoms): 7 s on 16 vCPUs (AMD EPYC).", "G₀W₀ of a doped supercell in our DFT code (49 atoms): 36 s on 16 vCPUs (AMD EPYC)."]}